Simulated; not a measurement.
{"reaction": "Ca(C5Me5)2 → Ca(C5Me5) + C5Me5", "what": "Loss of C5Me5 from bis(pentamethylcyclopentadienyl)calcium as a radical, in the gas", "ligands": {"C5Me5": "pentamethylcyclopentadienyl"}, "about": "Each species is calculated as one uncharged molecule in vacuum, in its lowest form found, whatever its form in a real solid, liquid or vapour. Molecules are chosen to fill series, and some have never been made.", "series": ["Loss of C5Me5 from M(C5Me5)2 as a radical, in the gas", "Loss of X from CaX2 as a radical, in the gas"], "method": {"program": "The DFT code, in Gaussian basis sets, with all electrons and scalar relativity (X2C).", "structures": "Shapes, conformers and spins were searched with the learned potential OrbMol-v2. The lowest few of each spin were then relaxed in PBE0-D3(BJ), which also gave the harmonic vibrations. That used x2c-TZVPPall on C and H, and the energies' basis on other atoms.", "energies": "Single points on those structures, each with a search for lower electronic states, in x2c-TZVPPall (quadruple zeta from K on) with added diffuse functions, and with no counterpoise correction. Open shells are unrestricted, and so is a singlet where that lowers it. Each species has the spin that is lowest in ωB97M-V, which is the main method. ωB97M(2) is a double hybrid.", "thermal_terms": "An ideal gas at 1 bar, of rigid rotors with PBE0-D3(BJ)'s unscaled harmonic vibrations. The entropy of modes under about 100 cm⁻¹ is damped by Grimme's formula. Only one conformer counts, so entropies and free energies of floppy molecules are rough. All the methods share these terms, and the spin–orbit shift.", "charges_and_bond_orders": "Intrinsic charges and spin populations come from the DFT code's own form of intrinsic atomic orbitals, and bond orders are Wiberg–Mayer indices in similar orbitals.", "spin_orbit_coupling": "Only degenerate radicals' first-order lowering is counted, from their PBE0 orbitals, or for a free atom from the DFT code's built-in PBE atom."}, "check_against_measurements": "This reaction counts as unchecked, as the check had too few cases like it. On 36 measured main-group bond enthalpies (nearly all to H, halogens or alkyls, and none of them to Ga or In), ωB97M-V is off by a mean of 10 kJ/mol (3.1%), and passes the marks that were set beforehand.", "check_of_the_search": "Of 139 random reactions that were searched again, with 2.5 times the effort and other random starts, 0 of 263 species and 2 of 32 saddles came out over 4 kJ/mol lower. The largest fall in a barrier was 41 kJ/mol (13%). The reaction enthalpies moved by a mean of 0.1 kJ/mol (0.04%). That leaves out 1 whose repeat hadn't ended.", "products_less_reactants": {"enthalpy_at_298_K_kJ_per_mol": {"ωB97M-V": 354.2, "PBE0-D3(BJ)": 334.4, "r²SCAN-D4": 324.5, "ωB97M(2)": 340.8}, "its_parts_kJ_per_mol": {"ωB97M-V electronic energy": 363.6, "spin–orbit shift": 0.0, "PBE0-D3(BJ) zero-point energy": -8.9, "heating to 298 K": -0.6}, "ωB97M-V_Gibbs_energy_at_1_bar_kJ_per_mol": {"298 K": 304, "500 K": 267, "700 K": 230}, "D3(BJ)_dispersion's_part_of_PBE0's_value_kJ_per_mol": 28.3}, "the_broken_bond_in_PBE0-D3(BJ)": {"ligand": "C5Me5", "binds": "by 5 of its 5 possible donor atoms", "distances_Å": {"Ca–C": [2.589, 2.59, 2.59, 2.591, 2.592]}, "sum_of_those_bonds'_orders": 0.34, "ligand's_intrinsic_charge_e": -0.95, "ligand's_Bader_charge_e": -0.73, "electronic_energy_to_part_the_unrelaxed_fragments_kJ_per_mol": 368, "their_relaxation_afterwards_kJ_per_mol": {"the rest": 0, "the ligand": -24}}, "ceilings_on_the_rate": {"method": "A rough ceiling, as no path was searched: the equilibrium constant, times the rate at which the two products would rejoin if every collision of hard spheres 5 Å across did so, and at most kT/h. A barrier to rejoining, a change of spin or the need to line up makes the real rate lower, perhaps by powers of ten. It's the forward rate alone, in the high-pressure limit, so a small molecule at a reactor's pressure can be far slower, and a surface far faster. The rates aren't checked against measurements, and an error of 10 kJ/mol changes one 8-fold at 300 °C. The methods share their entropies, whose error can be tenfold too, and isn't in the spread.", "200 °C": {"log10_of_the_rate_per_s": {"ωB97M-V": -20.4, "PBE0-D3(BJ)": -18.2, "r²SCAN-D4": -17.1, "ωB97M(2)": -18.9}, "spread_across_methods_in_powers_of_ten": 3.3, "in_ωB97M-V": {"set_by": "the products' parting", "ΔH_kJ_per_mol": 353, "log10_of_the_prefactor_of_exp(−ΔH/RT)_per_s": 18.5}}, "300 °C": {"log10_of_the_rate_per_s": {"ωB97M-V": -13.5, "PBE0-D3(BJ)": -11.7, "r²SCAN-D4": -10.8, "ωB97M(2)": -12.3}, "spread_across_methods_in_powers_of_ten": 2.7, "in_ωB97M-V": {"set_by": "the products' parting", "ΔH_kJ_per_mol": 351, "log10_of_the_prefactor_of_exp(−ΔH/RT)_per_s": 18.5}}, "400 °C": {"log10_of_the_rate_per_s": {"ωB97M-V": -8.6, "PBE0-D3(BJ)": -7.1, "r²SCAN-D4": -6.3, "ωB97M(2)": -7.6}, "spread_across_methods_in_powers_of_ten": 2.3, "in_ωB97M-V": {"set_by": "the products' parting", "ΔH_kJ_per_mol": 350, "log10_of_the_prefactor_of_exp(−ΔH/RT)_per_s": 18.5}}}, "species": [{"species": "Ca(C5Me5)2", "name": "bis(pentamethylcyclopentadienyl)calcium", "formula": "C20H30Ca", "spin": "singlet", "starts_relaxed": {"by the learned potential": 32, "by DFT, until clearly higher": 2}, "in_PBE0-D3(BJ)": {"bonds_to_the_centre": [{"ligand": "C5Me5", "count": 2, "binds": "by 5 of its 5 possible donor atoms", "distances_Å": {"Ca–C": [2.589, 2.59, 2.59, 2.591, 2.592]}, "sum_of_those_bonds'_orders": 0.34, "ligand's_intrinsic_charge_e": -0.95}], "angles_degrees": {"C5Me5–Ca–C5Me5": [157]}, "centre's_charge_e": {"intrinsic": 1.91, "Bader": 1.47}, "dipole_moment_D": 1.41, "highest_filled_level_eV": -5.32, "orbital_gap_eV": 4.5, "zero_point_energy_kJ_per_mol": 1159.4, "entropy_at_298_K_J_per_mol_K": 745, "strongest_harmonic_infrared_bands_[cm⁻¹,km/mol]": [[414, 198], [1473, 93], [3025, 542], [3079, 192], [3105, 152]], "atoms_Å": "Ca 0.000 0.000 0.000; C 3.053 1.208 1.453; C 2.164 0.007 1.422; C 1.107 -0.269 2.326; C 0.674 0.599 3.464; C 0.576 -1.541 2.003; C -0.502 -2.258 2.749; C 1.301 -2.053 0.899; C 1.107 -3.396 0.273; C 2.284 -1.097 0.540; C 3.324 -1.263 -0.521; H 3.450 1.453 0.465; H 2.535 2.095 1.826; H 3.918 1.055 2.107; H 1.223 0.368 4.383; H 0.840 1.659 3.258; H -0.387 0.474 3.691; H -0.091 -2.883 3.550; H -1.204 -1.565 3.218; H -1.080 -2.918 2.099; H 1.414 -3.408 -0.775; H 1.694 -4.169 0.781; H 0.064 -3.718 0.312; H 2.972 -1.885 -1.348; H 4.227 -1.745 -0.131; H 3.640 -0.306 -0.943; C -2.938 -1.968 -0.539; C -2.420 -0.578 -0.716; C -1.783 -0.073 -1.876; C -1.528 -0.837 -3.136; C -1.505 1.301 -1.662; C -0.915 2.244 -2.661; C -1.969 1.642 -0.367; C -1.944 3.005 0.249; C -2.535 0.482 0.217; C -3.202 0.415 1.552; H -2.980 -2.255 0.514; H -3.952 -2.077 -0.938; H -2.318 -2.707 -1.053; H -2.388 -0.802 -3.813; H -0.676 -0.440 -3.693; H -1.328 -1.894 -2.941; H -1.687 2.707 -3.285; H -0.223 1.743 -3.343; H -0.369 3.061 -2.184; H -1.122 3.614 -0.135; H -2.866 3.559 0.046; H -1.838 2.961 1.336; H -3.186 -0.595 1.964; H -2.726 1.073 2.283; H -4.253 0.718 1.495"}}, {"species": "Ca(C5Me5)", "name": "(pentamethylcyclopentadienyl)calcium", "formula": "C10H15Ca", "spin": "doublet", "⟨S²⟩_in_ωB97M-V": 0.75, "starts_relaxed": {"by the learned potential": 24, "by DFT, until clearly higher": 1}, "in_PBE0-D3(BJ)": {"bonds_to_the_centre": [{"ligand": "C5Me5", "count": 1, "binds": "by 5 of its 5 possible donor atoms", "distances_Å": {"Ca–C": [2.573, 2.573, 2.574, 2.574, 2.574]}, "sum_of_those_bonds'_orders": 0.41, "ligand's_intrinsic_charge_e": -0.98}], "centre's_charge_e": {"intrinsic": 0.98, "Bader": 0.76}, "centre's_intrinsic_spin_population": 0.96, "dipole_moment_D": 0.43, "highest_filled_level_eV": -3.61, "orbital_gap_eV": 2.13, "zero_point_energy_kJ_per_mol": 580.0, "entropy_at_298_K_J_per_mol_K": 473, "strongest_harmonic_infrared_bands_[cm⁻¹,km/mol]": [[370, 76], [1475, 72], [3028, 239], [3085, 85], [3113, 62]], "atoms_Å": "Ca 0.000 0.000 0.000; C -0.878 3.419 0.577; C -0.283 2.228 1.256; C -0.992 1.262 2.012; C -2.464 1.255 2.269; C -0.050 0.350 2.550; C -0.356 -0.785 3.473; C 1.240 0.753 2.126; C 2.532 0.118 2.526; C 1.096 1.913 1.327; C 2.210 2.714 0.734; H -1.897 3.228 0.233; H -0.927 4.281 1.250; H -0.293 3.729 -0.292; H -2.847 0.246 2.431; H -2.717 1.838 3.161; H -3.026 1.688 1.439; H -0.334 -0.465 4.520; H -1.347 -1.205 3.291; H 0.367 -1.598 3.376; H 2.922 0.555 3.452; H 2.425 -0.954 2.703; H 3.306 0.248 1.766; H 2.559 3.488 1.425; H 3.075 2.094 0.490; H 1.905 3.224 -0.183"}}, {"species": "C5Me5", "name": "pentamethylcyclopentadienyl radical", "formula": "C10H15", "smiles": "C[C]1C(C)=C(C)C(C)=C1C", "spin": "doublet", "⟨S²⟩_in_ωB97M-V": 0.767}], "run_times": ["search over shapes, conformers and spins, with the learned potential OrbMol-v2, 3 runs (25 to 51 atoms): 55 to 293 s each on 4 vCPUs (AMD EPYC, Intel Xeon).", "PBE0-D3(BJ) relaxations and vibrations, in the DFT code (51 atoms): 798 s on 32 vCPUs (AMD EPYC).", "single points in four functionals, with PBE0's charges and bond orders, in the DFT code (51 atoms): 406 s on 32 vCPUs (Intel Xeon).", "PBE0-D3(BJ) relaxations and vibrations, in the DFT code (26 atoms): 283 s on 16 vCPUs (AMD EPYC).", "single points in four functionals, with PBE0's charges and bond orders, in the DFT code (26 atoms): 351 s on 16 vCPUs (AMD EPYC).", "PBE0-D3(BJ) relaxations and vibrations, in the DFT code (25 atoms): 180 s on 8 vCPUs (AMD EPYC).", "single points in four functionals, with PBE0's charges and bond orders, in the DFT code (25 atoms): 133 s on 8 vCPUs (AMD EPYC).", "PBE0-D3(BJ) single points of the two unrelaxed fragments, in the DFT code (26 atoms): 36 s on 16 vCPUs (AMD EPYC)."]}